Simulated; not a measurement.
{"formula": "Gd2H4Se", "space_group": "R-3m", "property": "relaxed structure and formation energy", "method": {"name": "r²SCAN", "program": "dft", "known_error": "On compounds other than oxides and halides in our tests, it missed measured formation enthalpies by 0.06 eV per atom and volumes by 1.6% on average. Its competing phases and elements may have used any of our builds. Put on one zero, their energies agreed within 0.13 meV per atom in nine of ten, but about one magnetic run in fifty ended in another state."}, "notes": ["A learned potential took the relaxation's first steps, and DFT finished it. No distortion of lower symmetry was looked for, except any that an order of spins or orbitals brings, so the crystal may be unstable against one.", "The hull is built from a list of measured and predicted phases of these elements, in the same method. Most of those were relaxed by a learned potential and then loosely by DFT, which in a few left the potential's cell as it was.", "The formation energy leaves out zero-point energy, which matters with so much hydrogen.", "A label such as H1 counts that element's sites, in the structure's order.", "Our list of phases has no other structure of this formula, so none was compared.", "Its gap is called direct or indirect in the zone of the magnetic cell, which is twice as large as the crystal's primitive cell and folds its bands.", "The gap in r²SCAN is typically 20 to 30% too narrow, by our tests.", "r²SCAN can choose the wrong magnetic order, or give one to a crystal that really has none."], "structure": {"cell": {"a": 3.814, "c": 21.715}, "sites": [["Gd", "6c", 0, 0, 0.2415], ["H", "6c", 0, 0, 0.1373], ["H", "6c", 0, 0, 0.434], ["Se", "3a", 0, 0, 0]], "relaxed_in": "r²SCAN", "before_relaxation": {"source": "a guess, made by putting other elements into another crystal's structure, and relaxing or resizing it with learned potentials", "space_group": "R-3m", "cell": {"a": 3.824, "c": 21.8}, "sites": [["Gd", "6c", 0, 0, 0.2418], ["H", "6c", 0, 0, 0.1369], ["H", "6c", 0, 0, 0.4333], ["Se", "3a", 0, 0, 0]]}}, "values": {"formation_energy_eV_per_atom": -1.096, "energy_above_hull_meV_per_atom": 0, "cohesive_energy_eV_per_atom": 3.94, "band_gap_eV": 1.78, "gap_is_direct": false, "least_direct_gap_eV": 1.92, "density_g_per_cm3": 7.24, "volume_Å3_per_atom": 13.02, "magnetic_order": "antiferromagnetic", "kind_of_order_is_decided_in_this_method": true, "net_moment_μB_per_formula_unit": 0.0, "dimensions_of_bonding": 3, "is_polar": false, "nearest_neighbours_Å": {"Gd–H": 2.21, "Gd–Se": 2.97}, "neighbours": {"Gd": "7 H (3 at 2.21, 1 at 2.26 and 3 at 2.41 Å) and 3 Se at 2.97 Å", "H1": "4 Gd (1 at 2.26 and 3 at 2.41 Å)", "H2": "3 Gd at 2.21 Å", "Se": "6 Gd at 2.97 Å"}, "shortest_distances_of_other_pairs_Å": {"Gd–Gd": 3.81}, "lowest_mixture_of_other_formulas": [{"formula": "GdH3", "space_group": "P-3c1", "share_of_atoms": 0.571, "formation_energy_eV_per_atom": -0.674, "structure_is_from": "the Materials Project"}, {"formula": "GdHSe", "space_group": "P-6m2", "share_of_atoms": 0.429, "formation_energy_eV_per_atom": -1.636, "structure_is_from": "the Materials Project"}], "energy_above_that_mixture_meV_per_atom": -10}, "notes_on_the_results": {"notes": ["Through its 7 H and 3 Se, Gd shares faces with 6 Gd, edges with 6 Gd, and corners with 3 Gd.", "The formation energy is relative to ferromagnetic hcp Gd, H₂ molecules and trigonal Se.", "The relaxed crystal is itself among the listed phases, one built by analogy with a form of Y₂H₄Se."]}, "run_times": {"relaxation_and_ground_state": ["The learned potential PET-OMat, first guess at the structure, which DFT may not use (7 atoms): 8 s on 4 vCPUs (Intel Xeon).", "r²SCAN single point, 12 runs (spin-polarised): from 6 s (7 atoms, 64 k-points, light settings) to 13 s (14 atoms, 64 k-points, light settings) on 4 vCPUs, summing to 1.7 min.", "r²SCAN single point (14 atoms, 200 k-points, spin-polarised): 8 s on 16 vCPUs (AMD EPYC).", "r²SCAN relaxation (7 atoms, 242 k-points, spin-polarised, 6 steps): 14 s on 4 vCPUs (AMD EPYC).", "r²SCAN single point with band energies, 3 runs (14 atoms, 200 k-points, spin-polarised): from 12 s (bands at 15 k-points) to 19 s (bands at 29 k-points) on 16 vCPUs (AMD EPYC), summing to 50 s.", "Together these used 24 vCPU-minutes."]}}